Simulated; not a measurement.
{"material": "Sr₀.₅Pb₀.₅Sn₀.₅Ti₀.₅O₃/PbTiO₃ on PbTiO₃(001)", "family": "junctions of perovskite oxides", "design": {"substrate": "PbTiO3", "face": "001", "first": "Sr0.5Pb0.5Sn0.5Ti0.5O3", "second": "PbTiO3"}, "junction": "Sr₀.₅Pb₀.₅Sn₀.₅Ti₀.₅O₃/PbTiO₃ on PbTiO₃(001)", "structure": "perovskite", "substrate": "PbTiO₃", "face": "(001)", "method": {"program": "dft", "version": "0.2.0 for most permittivities and relaxations of superlattices", "settings": "PAW at 520 eV. Each layer is relaxed in r²SCAN as a strained bulk crystal. Its band edges are those of a dielectric-dependent hybrid, which is PBE0 with its share of exact exchange set once to the inverse of the layer's electronic permittivity in r²SCAN. r²SCAN adds the shifts from a finer k-mesh and from spin–orbit coupling. The potentials at the atoms of an r²SCAN superlattice line up the two layers, whose middles are held while the interfaces relax, and the barriers are the mean of its two interfaces'."}, "check_against_measurements": {"summary": "The barrier for holes was compared with five measured junctions (Schafranek et al., 2011; Treske et al., 2015; Baniecki et al., 2017; Kim et al., 2019; Hoffmann et al., 2026), which are too few for a verdict. Two of the five are photoemission values that their authors think 0.3 and 0.4 eV too small, and two more junctions were left out since laboratories disagree. Its mean error was 0.58 eV in a value, more than the measured values' mean size of 0.34 eV, and 0.43 eV in a change between two junctions, which beats predicting no change (0.73 eV) only through one of the five. Two barriers calculated as 1.1 eV were measured as 0.16 and 0.30 eV, and one calculated as −0.54 eV as 0.15 eV. HSE06, which hadn't been chosen beforehand, did better on the same five, with 0.37 eV in a value and 0.16 eV in a change. The barrier for electrons did worse than predicting no change, with a mean error of 1.2 eV on six junctions, whose values were derived from valence offsets and gaps, or from tunnelling fits that their authors call underestimates (Kim et al., 2017 and 2019; Cho et al., 2021). Alloys and the gaps are unchecked.", "properties": {"barrier for holes": {"bar": "missed, with too few cases, an error in a change of 0.43 eV, against a bar of 0.35 and 0.73 for predicting no change, and an error in a value of 0.58 eV, against a bar of 0.17", "least_change_taken_as_resolved": "0.75 eV"}}, "failed": {"barrier for electrons": "an error in a change of 0.83 eV, against a bar of 0.13 and 0.27 for predicting no change"}}, "warnings": "An alloy is one small ordered cell, the interfaces are undoped, and the atoms don't vibrate. Whether a layer could be grown, or would relax its strain, separate or take another structure, is untested. Each bulk layer keeps a centre of inversion, so a ferroelectric is calculated unpolarised. The superlattice's free planes can polarise. In five junctions with a titanate, barring their moves in the plane changed the r²SCAN line-up by up to 0.05 eV. Relaxed in the DFT code's r²SCAN, eleven alloys' lattice constants lay from 0.1% below to 0.8% above the interpolated ones, so an alloy's strains can be out by that much. Two B cations in equal amounts are in rock-salt order, whose gap may be far from a random alloy's. The layers share an AO plane at one interface and a BO₂ plane at the other, and the barriers are the mean of the two. Those planes leave no charge even where the cations' valences differ, so any electron gas is left out.", "definitions": "The barrier for electrons is the second layer's conduction edge less the first's, and that for holes is the first's valence edge less the second's. Of the four methods, the last is the result, and the only one that the check against measurements speaks of. The substrate only sets the lattice in the plane. Strain is positive under tension, against a lattice that in an alloy is interpolated linearly between calculated ones.", "barriers_from_the_first_layer_into_the_second_eV": {"r²SCAN": {"electrons": -0.94, "holes": -0.035}, "HSE06": {"electrons": -0.935, "holes": -0.102}, "dielectric-dependent hybrid": {"electrons": -1.113, "holes": -0.302}, "that hybrid with spin–orbit coupling": {"electrons": -1.051, "holes": -0.289}}, "calculated_alignment": "straddling (type I)", "layers": [{"material": "Sr₀.₅Pb₀.₅Sn₀.₅Ti₀.₅O₃", "is_an_ordered_model_of_an_alloy": true, "strains_along_the_cell_vectors_in_the_plane_percent": [-1.38, -1.38], "principal_strains_in_the_plane_percent": [-1.38, -1.38], "strain_along_the_growth_percent": 1.65, "mean_bonds_A": {"Sn–O": 2.05, "Ti–O": 1.96}, "mean_B_O_B_angles_degrees": {"in the plane": 162.1, "across the plane": 173.2}, "electronic_permittivity_r2scan": 5.39, "share_of_exact_exchange": 0.185, "orbitals_of_the_edges_r2scan": {"valence": {"O 2p": 0.711, "Sn 5p": 0.006, "Pb 6s": 0.277}, "conduction": {"O 2s": 0.034, "O 2p": 0.058, "Sn 5p": 0.033, "Ti 3d": 0.722, "Sr 5s": 0.016, "Pb 6p": 0.133}}, "gap_eV": {"r²SCAN": 2.844, "HSE06": 3.718, "dielectric-dependent hybrid": 3.916, "that hybrid with spin–orbit coupling": 3.807}, "structure_before_relaxing_A": {"symbols": ["O", "O", "O", "O", "O", "O", "O", "O", "O", "O", "O", "O", "Sn", "Ti", "Ti", "Sn", "Sr", "Pb", "Sr", "Pb"], "cell": [[5.564, 0.0, 0.0], [0.0, 5.564, 0.0], [0.0, 0.0, 8.046935]], "positions": [[1.2519, 1.5301, -0.201148], [4.0339, 1.2519, 0.201148], [1.5301, 4.3121, -0.201148], [4.3121, 4.0339, 0.201148], [0.278235, 0.0, 2.011734], [2.503765, 2.782, 2.011734], [1.5301, 1.2519, 4.224615], [4.3121, 1.5301, 3.822319], [1.2519, 4.0339, 4.224615], [4.0339, 4.3121, 3.822319], [-0.278235, 0.0, 6.035201], [3.060235, 2.782, 6.035201], [0.0, 0.0, 0.0], [2.782, 2.782, 0.0], [0.0, 0.0, 4.023467], [2.782, 2.782, 4.023467], [2.782, 0.0, 2.011734], [0.0, 2.782, 2.011734], [2.782, 0.0, 6.035201], [0.0, 2.782, 6.035201]]}, "structure_after_relaxing_A": {"symbols": ["O", "O", "O", "O", "O", "O", "O", "O", "O", "O", "O", "O", "Sn", "Ti", "Ti", "Sn", "Sr", "Pb", "Sr", "Pb"], "cell": [[5.564, 0.0, 0.0], [0.0, 5.564, 0.0], [-0.005129, -0.039814, 8.111815]], "positions": [[1.216541, 1.588129, 8.090929], [3.911442, 1.19496, 0.087725], [1.647428, 4.329226, 8.02409], [4.34233, 3.936057, 0.020886], [0.081836, -0.098665, 2.069406], [2.677562, 2.835433, 1.986008], [1.583126, 1.111898, 4.068913], [4.400601, 1.532818, 3.953653], [1.15827, 3.991368, 4.158162], [3.975745, 4.412288, 4.042902], [5.477035, 0.058851, 6.042409], [2.881309, 2.688753, 6.125807], [-0.0, 0.0, -0.0], [2.782, 2.782, 0.0], [-0.002565, -0.019907, 4.055908], [2.779435, 2.762093, 4.055908], [2.781433, -0.012439, 2.033335], [0.036327, 2.811583, 2.023968], [2.777438, -0.027375, 6.07848], [-0.041456, 2.712602, 6.087848]]}}, {"material": "PbTiO₃", "is_an_ordered_model_of_an_alloy": false, "strains_along_the_cell_vectors_in_the_plane_percent": [0.0, 0.0], "principal_strains_in_the_plane_percent": [-0.0, -0.0], "strain_along_the_growth_percent": -0.04, "mean_bonds_A": {"Ti–O": 1.969}, "mean_B_O_B_angles_degrees": {"in the plane": 175.1, "across the plane": 173.2}, "electronic_permittivity_r2scan": 7.59, "share_of_exact_exchange": 0.132, "orbitals_of_the_edges_r2scan": {"valence": {"O 2p": 0.735, "Pb 6s": 0.264}, "conduction": {"Ti 3d": 0.999}}, "gap_eV": {"r²SCAN": 1.869, "HSE06": 2.681, "dielectric-dependent hybrid": 2.5, "that hybrid with spin–orbit coupling": 2.467}, "structure_before_relaxing_A": {"symbols": ["O", "O", "O", "O", "O", "O", "O", "O", "O", "O", "O", "O", "Ti", "Ti", "Ti", "Ti", "Pb", "Pb", "Pb", "Pb"], "cell": [[5.564, 0.0, 0.0], [0.0, 5.564, 0.0], [0.0, 0.0, 7.869]], "positions": [[1.2519, 1.5301, -0.196717], [4.0339, 1.2519, 0.196717], [1.5301, 4.3121, -0.196717], [4.3121, 4.0339, 0.196717], [0.278211, 0.0, 1.96725], [2.503789, 2.782, 1.96725], [1.2519, 1.5301, 4.131217], [4.0339, 1.2519, 3.737783], [1.5301, 4.3121, 4.131217], [4.3121, 4.0339, 3.737783], [-0.278211, 0.0, 5.90175], [3.060211, 2.782, 5.90175], [0.0, 0.0, 0.0], [2.782, 2.782, 0.0], [0.0, 0.0, 3.9345], [2.782, 2.782, 3.9345], [2.782, 0.0, 1.96725], [0.0, 2.782, 1.96725], [2.782, 0.0, 5.90175], [0.0, 2.782, 5.90175]]}, "structure_after_relaxing_A": {"symbols": ["O", "O", "O", "O", "O", "O", "O", "O", "O", "O", "O", "O", "Ti", "Ti", "Ti", "Ti", "Pb", "Pb", "Pb", "Pb"], "cell": [[5.564, 0.0, 0.0], [0.0, 5.564, 0.0], [0.0, 0.0, 7.865504]], "positions": [[1.386644, 1.395378, 7.780727], [4.168644, 1.386622, 0.084777], [1.395356, 4.177378, 7.780727], [4.177356, 4.168622, 0.084777], [0.11745, 0.000307, 1.966376], [2.66455, 2.782307, 1.966376], [1.386644, 1.395378, 4.017528], [4.168644, 1.386622, 3.847975], [1.395356, 4.177378, 4.017528], [4.177356, 4.168622, 3.847975], [5.44655, -0.000307, 5.899128], [2.89945, 2.781693, 5.899128], [-0.0, 0.0, 0.0], [2.782, 2.782, 0.0], [-0.0, 0.0, 3.932752], [2.782, 2.782, 3.932752], [2.786169, -0.000458, 1.966376], [-0.004169, 2.781542, 1.966376], [2.777831, 0.000458, 5.899128], [0.004169, 2.782458, 5.899128]]}}], "superlattice": {"thicknesses_A": {"PbTiO₃": 21.6, "Sr₀.₅Pb₀.₅Sn₀.₅Ti₀.₅O₃": 26.4}, "atoms_held": [1, 3, 6, 8, 11, 14, 17, 20, 23, 26, 29, 31, 34, 36, 39, 42, 45, 48, 51, 53, 56, 59, 63, 66, 70, 73, 76, 79, 82, 85, 89, 92, 95, 98, 102, 105, 108, 111, 115, 118], "structure_before_relaxing_A": {"symbols": ["O", "O", "O", "O", "O", "O", "O", "O", "O", "O", "O", "O", "O", "O", "O", "O", "O", "O", "O", "O", "O", "O", "O", "O", "O", "O", "O", "O", "O", "O", "O", "O", "O", "Ti", "Ti", "Ti", "Ti", "Ti", "Ti", "Ti", "Ti", "Ti", "Ti", "Ti", "Pb", "Pb", "Pb", "Pb", "Pb", "Pb", "Pb", "Pb", "Pb", "Pb", "Pb", "O", "O", "O", "O", "O", "O", "O", "O", "O", "O", "O", "O", "O", "O", "O", "O", "O", "O", "O", "O", "O", "O", "O", "O", "O", "O", "O", "O", "O", "O", "O", "O", "O", "O", "O", "O", "O", "O", "O", "Sn", "Sn", "Sn", "Ti", "Ti", "Ti", "Ti", "Ti", "Ti", "Ti", "Sn", "Sn", "Sn", "Sr", "Sr", "Sr", "Pb", "Pb", "Pb", "Sr", "Sr", "Sr", "Sr", "Pb", "Pb", "Pb"], "cell": [[5.564, 0.0, 0.0], [0.0, 5.564, 0.0], [-0.016669, -0.129396, 47.993535]], "positions": [[1.369975, 1.265982, 47.908758], [1.386644, 1.395378, 7.780727], [1.386644, 1.395378, 15.646231], [4.168644, 1.386622, 7.950281], [4.168644, 1.386622, 15.815785], [1.378687, 4.047982, 47.908758], [1.395356, 4.177378, 7.780727], [1.395356, 4.177378, 15.646231], [4.177356, 4.168622, 7.950281], [4.177356, 4.168622, 15.815785], [0.11745, 0.000307, 1.966376], [0.11745, 0.000307, 9.83188], [0.11745, 0.000307, 17.697384], [2.66455, 2.782307, 1.966376], [2.66455, 2.782307, 9.83188], [2.66455, 2.782307, 17.697384], [1.386644, 1.395378, 4.017528], [1.386644, 1.395378, 11.883032], [1.386644, 1.395378, 19.748536], [4.168644, 1.386622, 3.847975], [4.168644, 1.386622, 11.713479], [4.168644, 1.386622, 19.578983], [1.395356, 4.177378, 4.017528], [1.395356, 4.177378, 11.883032], [1.395356, 4.177378, 19.748536], [4.177356, 4.168622, 3.847975], [4.177356, 4.168622, 11.713479], [4.177356, 4.168622, 19.578983], [5.44655, -0.000307, 5.899128], [5.44655, -0.000307, 13.764632], [2.89945, 2.781693, 5.899128], [2.89945, 2.781693, 13.764632], [2.89945, 2.781693, 21.630136], [0.0, 0.0, 0.0], [0.0, 0.0, 7.865504], [0.0, 0.0, 15.731008], [2.782, 2.782, 7.865504], [2.782, 2.782, 15.731008], [0.0, 0.0, 3.932752], [0.0, 0.0, 11.798256], [0.0, 0.0, 19.66376], [2.782, 2.782, 3.932752], [2.782, 2.782, 11.798256], [2.782, 2.782, 19.66376], [2.786169, -0.000458, 1.966376], [2.786169, -0.000458, 9.83188], [2.786169, -0.000458, 17.697384], [5.559831, 2.781542, 1.966376], [5.559831, 2.781542, 9.83188], [-0.004169, 2.781542, 17.697384], [2.777831, 0.000458, 5.899128], [2.777831, 0.000458, 13.764632], [0.004169, 2.782458, 5.899128], [0.004169, 2.782458, 13.764632], [0.004169, 2.782458, 21.630136], [1.220388, 1.61799, 23.637204], [1.215259, 1.578176, 31.749019], [1.21013, 1.538362, 39.860834], [3.91016, 1.185007, 23.745815], [3.905031, 1.145193, 31.85763], [3.899902, 1.105379, 39.969445], [3.911442, 1.19496, 0.087725], [1.651275, 4.359087, 23.570365], [1.646146, 4.319273, 31.68218], [1.641017, 4.279459, 39.793995], [4.341048, 3.926104, 23.678976], [4.335919, 3.88629, 31.790791], [4.33079, 3.846476, 39.902606], [4.34233, 3.936057, 0.020886], [0.080554, 5.455382, 25.727496], [0.075425, 5.415568, 33.839311], [0.070296, 5.375754, 41.951126], [2.67628, 2.82548, 25.644098], [2.671151, 2.785666, 33.755913], [2.666022, 2.745852, 41.867728], [1.581844, 1.101945, 27.727003], [1.576715, 1.062131, 35.838818], [1.571586, 1.022317, 43.950633], [4.399319, 1.522865, 27.611743], [4.39419, 1.483051, 35.723558], [4.389061, 1.443237, 43.835373], [1.156988, 3.981415, 27.816252], [1.151859, 3.941601, 35.928067], [1.14673, 3.901787, 44.039882], [3.974463, 4.402335, 27.700992], [3.969334, 4.362521, 35.812807], [3.964205, 4.322707, 43.924622], [5.480882, 0.088712, 21.588684], [5.475753, 0.048898, 29.700499], [5.470624, 0.009084, 37.812314], [5.465495, -0.03073, 45.924129], [2.880027, 2.6788, 29.783897], [2.874898, 2.638986, 37.895712], [2.869769, 2.599172, 46.007527], [-0.001282, -0.009953, 23.65809], [-0.006411, -0.049767, 31.769905], [-0.01154, -0.089581, 39.88172], [2.780718, 2.772047, 23.65809], [2.775589, 2.732233, 31.769905], [2.77046, 2.692419, 39.88172], [2.782, 2.782, -0.0], [-0.003847, -0.02986, 27.713998], [-0.008976, -0.069674, 35.825813], [-0.014105, -0.109488, 43.937628], [2.778153, 2.75214, 27.713998], [2.773024, 2.712326, 35.825813], [2.767895, 2.672512, 43.937628], [2.780151, -0.022392, 25.691425], [2.775022, -0.062206, 33.80324], [2.769893, -0.10202, 41.915055], [0.035045, 2.80163, 25.682058], [0.029916, 2.761816, 33.793873], [0.024787, 2.722002, 41.905688], [2.781285, 0.002486, 21.624755], [2.776156, -0.037328, 29.73657], [2.771027, -0.077142, 37.848385], [2.765898, -0.116956, 45.9602], [5.521262, 2.702649, 29.745938], [5.516133, 2.662835, 37.857753], [5.511004, 2.623021, 45.969568]]}, "structure_after_relaxing_A": {"symbols": ["O", "O", "O", "O", "O", "O", "O", "O", "O", "O", "O", "O", "O", "O", "O", "O", "O", "O", "O", "O", "O", "O", "O", "O", "O", "O", "O", "O", "O", "O", "O", "O", "O", "Ti", "Ti", "Ti", "Ti", "Ti", "Ti", "Ti", "Ti", "Ti", "Ti", "Ti", "Pb", "Pb", "Pb", "Pb", "Pb", "Pb", "Pb", "Pb", "Pb", "Pb", "Pb", "O", "O", "O", "O", "O", "O", "O", "O", "O", "O", "O", "O", "O", "O", "O", "O", "O", "O", "O", "O", "O", "O", "O", "O", "O", "O", "O", "O", "O", "O", "O", "O", "O", "O", "O", "O", "O", "O", "O", "Sn", "Sn", "Sn", "Ti", "Ti", "Ti", "Ti", "Ti", "Ti", "Ti", "Sn", "Sn", "Sn", "Sr", "Sr", "Sr", "Pb", "Pb", "Pb", "Sr", "Sr", "Sr", "Sr", "Pb", "Pb", "Pb"], "cell": [[5.564, 0.0, 0.0], [0.0, 5.564, 0.0], [-0.016669, -0.129396, 47.993535]], "positions": [[1.372757, 1.215725, 47.905804], [1.386644, 1.395378, 7.780727], [1.35873, 1.469627, 15.673316], [4.168644, 1.386622, 7.950281], [4.170851, 1.445767, 15.799109], [1.397837, 4.016412, 47.87125], [1.395356, 4.177378, 7.780727], [1.398576, 4.245667, 15.651524], [4.177356, 4.168622, 7.950281], [4.154969, 4.235248, 15.795322], [0.067367, -0.100706, 1.932556], [0.11745, 0.000307, 9.83188], [0.059504, 0.082124, 17.710433], [2.72258, 2.695962, 1.931292], [2.66455, 2.782307, 9.83188], [2.680427, 2.891498, 17.705119], [1.413294, 1.313631, 3.966156], [1.386644, 1.395378, 11.883032], [1.391608, 1.439407, 19.730273], [4.153796, 1.317181, 3.85852], [4.168644, 1.386622, 11.713479], [4.180314, 1.470101, 19.626468], [1.374279, 4.094457, 3.969257], [1.395356, 4.177378, 11.883032], [1.381014, 4.230912, 19.764879], [4.197897, 4.095524, 3.861352], [4.177356, 4.168622, 11.713479], [4.111525, 4.275023, 19.66042], [5.470468, -0.071097, 5.886394], [5.44655, -0.000307, 13.764632], [2.878928, 2.711081, 5.88662], [2.89945, 2.781693, 13.764632], [2.818993, 2.753664, 21.664265], [-0.00047, 0.133958, -0.069162], [-0.0, 0.0, 7.865504], [0.004382, -0.097434, 15.723742], [2.782, 2.782, 7.865504], [2.800456, 2.687876, 15.73998], [-0.0071, 0.125269, 3.907417], [0.0, 0.0, 11.798256], [0.013063, -0.113051, 19.671789], [2.786633, 2.904246, 3.916], [2.782, 2.782, 11.798256], [2.80775, 2.687393, 19.706395], [2.768907, 0.236318, 1.934709], [2.786169, -0.000458, 9.83188], [2.819456, -0.213374, 17.704508], [5.565752, 3.034754, 1.935742], [5.559831, 2.781542, 9.83188], [0.05991, 2.556641, 17.704338], [2.775127, 0.172525, 5.893009], [2.777831, 0.000458, 13.764632], [0.001204, 2.957628, 5.89111], [0.004169, 2.782458, 13.764632], [0.06086, 2.657583, 21.623974], [1.204017, 1.622671, 23.631303], [1.215259, 1.578176, 31.749019], [1.206326, 1.540339, 39.857891], [3.902219, 1.190616, 23.736905], [3.905031, 1.145193, 31.85763], [3.893125, 1.097574, 39.96544], [4.120639, 1.287994, -0.014951], [1.640697, 4.358876, 23.590823], [1.646146, 4.319273, 31.68218], [1.640265, 4.277357, 39.803969], [4.310744, 3.941886, 23.697195], [4.335919, 3.88629, 31.790791], [4.330556, 3.843796, 39.908711], [4.206724, 4.093042, -0.030536], [0.074507, 5.479532, 25.737189], [0.075425, 5.415568, 33.839311], [0.068428, 5.359415, 41.95667], [2.656591, 2.802684, 25.652298], [2.671151, 2.785666, 33.755913], [2.666442, 2.724769, 41.872707], [1.58368, 1.097924, 27.739311], [1.576715, 1.062131, 35.838818], [1.57183, 0.999341, 43.967534], [4.40451, 1.526348, 27.626986], [4.39419, 1.483051, 35.723558], [4.371463, 1.402059, 43.870304], [1.153838, 3.976748, 27.810992], [1.151859, 3.941601, 35.928067], [1.135926, 3.871232, 44.020939], [3.971059, 4.404267, 27.700534], [3.969334, 4.362521, 35.812807], [3.973081, 4.297639, 43.935355], [5.472497, 0.123575, 21.621061], [5.476307, 0.037144, 29.703412], [5.470624, 0.009084, 37.812314], [5.496307, -0.177902, 45.961164], [2.877787, 2.68328, 29.786587], [2.874898, 2.638986, 37.895712], [2.825081, 2.613122, 45.998518], [-0.00427, -0.018974, 23.67699], [-0.006411, -0.049767, 31.769905], [-0.012069, -0.087586, 39.884886], [2.796408, 2.771963, 23.659462], [2.775589, 2.732233, 31.769905], [2.770714, 2.685447, 39.881529], [2.785956, 2.886355, -0.046374], [-0.004583, -0.030237, 27.722249], [-0.008976, -0.069674, 35.825813], [-0.014582, -0.084055, 43.949714], [2.78053, 2.749978, 27.717893], [2.773024, 2.712326, 35.825813], [2.76906, 2.664309, 43.939494], [2.779787, -0.026928, 25.693588], [2.775022, -0.062206, 33.80324], [2.77456, -0.110038, 41.923969], [0.055697, 2.785494, 25.689652], [0.029916, 2.761816, 33.793873], [0.029878, 2.754522, 41.917988], [2.801694, -0.041694, 21.619078], [2.778329, -0.038041, 29.740414], [2.771027, -0.077142, 37.848385], [2.774994, -0.078008, 46.003709], [5.525304, 2.70839, 29.747538], [5.516133, 2.662835, 37.857753], [5.557085, 2.830379, 46.001827]]}}, "run_times": ["r²SCAN relaxation of a strained layer in the DFT code, 4 runs (20 atoms): 33 to 131 s each on 16 vCPUs (AMD EPYC, Intel Xeon).", "r²SCAN bands and permittivity of a strained layer in the DFT code, 2 runs (20 atoms): 101 to 102 s each on 16 vCPUs (AMD EPYC, Intel Xeon).", "r²SCAN, HSE06, dielectric-dependent hybrid and spin–orbit levels of a strained layer in the DFT code, 2 runs (20 atoms): 115 to 156 s each on 16 vCPUs (AMD EPYC).", "r²SCAN relaxation of the superlattice (120 atoms): 399 s on 16 vCPUs (Intel Xeon)."]}